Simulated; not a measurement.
{"formula": "LiZnN", "space_group": "F-43m", "property": "relaxed structure and ground state", "method": {"name": "MS2", "program": "VASP 6.6.1", "in_general": "The crystal is relaxed with density functional theory in VASP, a plane-wave PAW code, using MS2, a meta-GGA functional, with spin. DFT starts from a learned potential's guess (PET-MAD or PET-OMat) where that lies near the starting structure, and from the starting structure too where the guess goes far. A few collinear magnetic orders are tried wherever a moment survives, and the relaxation keeps the starting symmetry unless such an order lowers it. All this is at 0 K, for perfectly ordered crystals, without zero-point energy, spin–orbit coupling, a Hubbard U or long-range dispersion forces. VASP gives the energies, forces and stresses, and our own optimiser moves the atoms and the cell, with the stress corrected for the finite cutoff. In our tests, runs on one structure settled in states up to 0.17 eV per atom apart, and volumes were up to 8% too small."}, "structure": {"cell": {"a": 4.852}, "sites": [["Li", "4a", 0, 0, 0], ["Zn", "4b", 0.5, 0.5, 0.5], ["N", "4c", 0.25, 0.25, 0.25]], "relaxed_in": "MS2", "starting_structure": "a measured one from the Crystallography Open Database", "before_relaxation": {"space_group": "F-43m", "cell": {"a": 4.877}, "sites": [["Li", "4a", 0, 0, 0], ["Zn", "4b", 0.5, 0.5, 0.5], ["N", "4c", 0.25, 0.25, 0.25]]}}, "values": {"volume_Å3_per_atom": 9.52, "density_g_per_cm3": 5.02, "formation_energy_eV_per_atom": -0.26, "band_gap_eV": 0.67, "least_direct_gap_eV": 0.67, "magnetic_order": "none"}, "measured": ["Measured at an unlisted temperature: a = 4.877 Å (Juza and Hund, Naturwissenschaften 33, 121, 1946; COD 1528616). Cells that old were often given in kX units, and so may be 0.2% too short. The relaxed volume is 1.5% smaller."], "notes_on_the_results": {"notes": ["Relaxed LiZnN: space group F-43m, 3 atoms in the primitive cell, 9.52 Å³ per atom, 5.02 g/cm³", "Neighbours: Li has 4 N at 2.10 Å and 6 Zn at 2.43 Å [LiN₄ tetrahedron]. Zn has 4 N at 2.10 Å and 6 Li at 2.43 Å [ZnN₄ tetrahedron]. N has 4 Li at 2.10 Å and 4 Zn at 2.10 Å [NLi₄Zn₄ cube]. The shortest Li–Li distance is 3.43 Å and Zn–Zn 3.43 Å.", "Formation energy: −0.260 eV per atom, from bcc Li (space group Im-3m), hcp Zn (space group P6_3/mmc) and N₂ molecules.", "Magnetism: no moments survive from a start with parallel spins.", "Band gap (MS2): 0.67 eV, direct, at Γ."]}, "run_times": {"this_calculation": ["VASP, MS2 single point, 3 runs (3 atoms): from 29 s (9×9×9 k-mesh) to 44 s (864 k-points) on 4 vCPUs (AMD EPYC), summing to 1.8 min.", "The learned potential PET-OMat, finite-difference Hessian to precondition DFT's relaxation (3 atoms): 9 s on 4 vCPUs (Intel Xeon).", "VASP, MS2 relaxation (3 atoms, 7×7×7 k-mesh, 3 steps): 46 s on 4 vCPUs (Intel Xeon).", "VASP, MS2 single point with band energies (3 atoms, 9×9×9 k-mesh, bands at 147 k-points): 2.1 min on 4 vCPUs (Intel Xeon).", "Together these used 19 vCPU-minutes."]}}